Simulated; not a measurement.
{"formula": "Pd4Pt3Au2", "space_group": "C2/m", "property": "Bader charges", "method": {"name": "r²SCAN, with Bader's analysis of the density", "program": "our DFT code", "known_error": "In our tests on over 100 crystals, our DFT code's and VASP's mean charges of an element differed by 0.01 e in the median, and by about 0.3 e at most, in perchlorates, where our DFT code's match a calculation with all the electrons."}, "notes": ["A Bader charge is not an oxidation state: in a salt it's usually smaller, and in an alloy it also counts how the atoms share the space.", "Our own script averages the atoms' charges, and gives any maximum of the density on a bond between two like atoms of a non-metal or metalloid to those atoms.", "Electrons between the atoms, as in an electride, count as an atom's unless the density has a maximum there.", "The values leave out spin–orbit coupling."], "caution": "The crystal's structure or ground state is in some doubt; see the notes after the results.", "structure": {"cell": {"a": 14.55, "b": 2.776, "c": 7.697, "beta": 114.93}, "sites": [["Pd", "4i", 0.1859, 0, 0.3341], ["Pd", "4i", 0.4806, 0, 0.669], ["Pt", "2a", 0, 0, 0], ["Pt", "4i", 0.1458, 0, 0.6567], ["Au", "4i", 0.3343, 0, 0.0013]], "relaxed_in": "r²SCAN", "starting_structure": "a calculated one from the Alexandria database"}, "values": {"mean_charges_e": {"Pd": 0.1, "Pt": -0.14, "Au": 0.01}, "mean_basin_volumes_Å3": {"Pd": 14.6, "Pt": 16.8, "Au": 16.1}}, "ground_state": {"method": "r²SCAN", "program": "our DFT code", "energy_above_hull_meV_per_atom": 103, "magnetic_order": "ferromagnetic", "kind_of_order_is_decided_in_this_method": false}, "notes_on_the_results": {"notes": ["The remaining notes are on the crystal's structure and ground state.", "The magnetic order is undecided, since the lowest states are too close to rank with confidence. DFT often gives a metal weak moments that the real one lacks, so this one's may not be real.", "The moments vanish in a run with spin–orbit coupling, so the magnetic order that is given may exist only without it."]}, "run_times": {"this_property": ["Our DFT code, r²SCAN single point with Bader charges (9 atoms, 648 k-points, spin-polarised): 38 s on 16 vCPUs (AMD EPYC)."]}}